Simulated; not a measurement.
{"step": "SiI(CH3)2* → SiICH3* + CH3*", "face": "Cu(111)", "about": "Part of a network of reactions for the thermal atomic layer deposition of Cu on itself. The slab was cut from the crystal at rev-vdW-DF2's lattice (a = 3.608 Å), and is 6.2 Å thick, with its lowest 50% of atoms held. In rev-vdW-DF2's tests of this slab with Cl, CO and an adatom, a finer k-mesh than the energies' moved an energy of adsorption by up to 0.02 eV (1.4%), a wider cell (where the site was the same) by 0.03 eV (2.2%), and more held layers by 0.04 eV (3.0%), where the percentages are of those energies' mean size.", "method": "Plane-wave PAW DFT in our DFT code. rev-vdW-DF2 made the structures and vibrations, from starts that learned potentials proposed, and r²SCAN+rVV10, optB88-vdW and RPBE are single points on those structures. optB88-vdW is close kin to rev-vdW-DF2, so their agreement shows little, and RPBE has no dispersion, so it binds large fragments too weakly. A star marks what is adsorbed. Each fragment is alone in its cell on a clean face, where a film that grows is crowded and rough. Energies are electronic, with no zero-point energy unless they say so. The slab is Cu64, with its lowest 32 atoms held, in a cell of 0.90 nm² by 22.5 Å, with a dipole correction. Its k-mesh is 2×2 shifted for structures and 4×4 shifted for energies, which are extrapolated from a Gaussian smearing of 0.2 eV. Each energy had a search for lower electronic states. rev-vdW-DF2's also tested for a magnet, and the other methods have spin only where it found one. Reactants and products are each at their lowest found, and apart, from runs that aren't among those timed here.", "search": "The learned potential PET-MAD began 36 scans and 80 guesses with the bonds half made, and refined the lowest.", "known_errors": ["Against 9 binding energies of H, O and small molecules on Ru, Rh and Ir, derived from measurements, the mean absolute error was 0.33 eV (29% of the mean size) in rev-vdW-DF2, 0.49 (43%) in r²SCAN+rVV10, 0.33 (29%) in optB88-vdW and 0.29 (25%) in RPBE. In rev-vdW-DF2, all of them were too strong. RPBE's error is mostly that of NH₃ and two alkanes, which it binds too weakly or not at all. In rev-vdW-DF2, 7 differences between them of over 0.2 eV (0.61 on average) were 25% off, and 100% had the right sign. So rev-vdW-DF2 missed our pass mark (0.2 eV and 25%, with differences under 50% off and 85% right in sign). Trends between faces are barely tested. No measured case had a halogen, a precursor or a large ligand, or was on Mo or a compound.", "A random 162 steps were searched again on PET-MAD alone, about three times as hard and from another seed. In rev-vdW-DF2 its top was over 0.1 eV lower (about 14% of a typical barrier) in 24, and that much higher in 11. Only 10 of the lower ones were converged saddles that lead to the products, and those were at most 0.5 eV lower.", "As a test of the program alone, VASP made r²SCAN+rVV10 single points on the same structures for 1099 steps of smaller fragments without spin. Its barriers differed from our DFT code's by a mean 0.004 eV (0.6% of their mean size), and by at most 0.03."], "outcome": "Its barrier is unknown, which doesn't show that the step is slow. The search with the potential found no path from these reactants to these products.", "reaction_energy_eV": {"rev-vdW-DF2": 3.01, "r²SCAN+rVV10": 3.28, "optB88-vdW": 2.96, "RPBE": 2.98, "range": "0.32 eV, 10% of their mean size (0.32 eV without RPBE)", "signs": "agree"}, "run_times": ["a search for a fragment's poses with the learned potential PET-MAD (74 atoms): 545 s on 16 vCPUs (AMD EPYC).", "a search for a step's saddles with the learned potential PET-MAD (74 atoms): 4,649 s on 16 vCPUs (Intel Xeon)."]}